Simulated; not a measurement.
{"formula": "Fe3(SO4)4·2H2O", "space_group": "P2_1/c", "property": "band gap", "method": {"name": "HSE06, without phonons or spin–orbit coupling", "program": "dft", "known_error": "In our tests on 44 magnetic insulators of 3d metals, HSE06 missed the measured gap, mostly an edge of absorption, by 0.7 eV on average, and was usually too wide."}, "notes": ["Whether the gap is direct is judged in the zone of the magnetic cell, which is twice as large as the crystal's primitive cell and folds its bands.", "The remaining notes are on the crystal's structure and ground state.", "r²SCAN+U can choose the wrong magnetic order, or give one to a crystal that really has none."], "structure": {"cell": {"a": 5.143, "b": 14.312, "c": 9.655, "beta": 118.98}, "sites": [["Fe", "2a", 0, 0, 0], ["Fe", "4e", 0.2787, 0.154, 0.5265], ["H", "4e", 0.1144, 0.6722, 0.4364], ["H", "4e", 0.36, 0.6059, 0.4389], ["S", "4e", 0.0154, 0.6708, 0.7309], ["S", "4e", 0.4017, 0.5674, 0.1789], ["O", "4e", 0.0151, 0.0707, 0.7992], ["O", "4e", 0.0931, 0.1987, 0.6574], ["O", "4e", 0.1083, 0.6041, 0.1432], ["O", "4e", 0.1585, 0.2211, 0.9208], ["O", "4e", 0.2244, 0.6151, 0.4818], ["O", "4e", 0.3299, 0.7025, 0.8023], ["O", "4e", 0.3736, 0.0263, 0.6107], ["O", "4e", 0.4182, 0.0637, 0.1475], ["O", "4e", 0.4596, 0.131, 0.3864]], "relaxed_in": "r²SCAN+U (U = 2.5 eV on Fe)", "starting_structure": "a measured one from the Crystallography Open Database"}, "values": {"band_gap_eV": 1.09, "gap_type": "direct", "least_direct_gap_eV": 1.09, "sizes_of_the_largest_moments_within_atomic_spheres_μB": {"Fe": 4.09}}, "ground_state": {"method": "r²SCAN+U", "program": "dft", "energy_above_hull_meV_per_atom": 4, "band_gap_eV": 0.61, "magnetic_order": "antiferromagnetic"}, "run_times": {"this_property": ["HSE06 single point with band energies, 2 runs (116 atoms, 4 k-points, bands at 3 k-points, spin-polarised): 3.3 to 4.4 min each on 32 vCPUs (AMD EPYC).", "PBEsol+U single point, 2 runs (116 atoms, 3 k-points, spin-polarised): 36 to 44 s each on 4 vCPUs (Intel Xeon 6975P-C).", "PBEsol+U search for the lowest filling of the orbitals (116 atoms, 3 k-points, spin-polarised, light settings): 6.8 min on 16 vCPUs (AMD EPYC).", "Together these used 6.0 vCPU-hours."]}}